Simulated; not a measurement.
{"formula": "BiTiSbO6", "space_group": "P-31c", "property": "surface energy and band edges", "of": {"face": "(1 0 -1 0)", "termination": "half a plane of Bi2O4, with TiSb at 1.51 Å beneath it as cut"}, "method": {"name": "r²SCAN on a slab, with HSE06 for the band edges that are marked so", "program": "dft", "known_error": "In our tests on ten faces, ionisation energies were on average 0.4 eV off in HSE06 and 0.8 in r²SCAN, and up to 1.1 and 1.7 too low (MgO), and seven faces' affinities 0.3 and 0.4 eV off on average, and up to 0.9 and 1.2; the surface energy is untested."}, "notes": ["The cut leaves half of one plane on each side, and a face that ends in a whole plane can have very different values.", "The cut breaks 7.7 Bi–O (2.39 Å), 3.9 Sb–O (1.98 Å) and 3.9 Ti–O (1.97 Å) bonds per nm², for the two new faces together.", "The slab is bare and stoichiometric. A learned potential (PET-OMat) chose its cut and starting positions, from which r²SCAN relaxed it, with its middle held. A reconstruction may have been missed.", "The remaining notes are on the crystal's structure and ground state.", "With spin–orbit coupling a gap in r²SCAN is usually too narrow, so it needn't be nearer the real one than the gap without."], "values": {"surface_energy_J_per_m2": 1.09, "ionisation_energy_eV": 5.88, "electron_affinity_eV": 3.81, "ionisation_energy_hse06_eV": 6.35, "electron_affinity_hse06_eV": 3.39, "gap_at_face_eV": 2.07, "tensile_surface_stress_averaged_over_directions_N_per_m": -0.2, "outer_atoms_move_out_from_slab_middle_A": {"O": {"least": -0.14, "greatest": -0.01}, "Bi": -0.14}}, "structure": {"cell": {"a": 5.231, "c": 9.919}, "sites": [["Bi", "2b", 0, 0, 0], ["Ti", "2c", "1/3", "2/3", 0.25], ["Sb", "2d", "2/3", "1/3", 0.25], ["O", "12i", 0.0023, 0.3715, 0.1413]], "relaxed_in": "r²SCAN", "starting_structure": "a calculated one from the Alexandria database", "slab": {"atoms": 90, "thickness_A": 22.7, "surface_cell": {"a": 5.23, "b": 9.92, "gamma": 90.0}}}, "ground_state": {"method": "r²SCAN", "program": "dft", "energy_above_hull_meV_per_atom": 27, "magnetic_order": "none"}, "notes_on_the_results": {"notes": ["The values leave out spin–orbit coupling, which takes the crystal's gap from 2.07 to 1.96 eV, and can move both band edges.", "The remaining notes are on the crystal's structure and ground state.", "Without spin–orbit coupling, a wide gap in r²SCAN of an oxide of Bi is typically within about 10% of the measured edge of absorption."]}, "run_times": {"this_property": ["The learned potential PET-OMat, first guess at the structure, which DFT may not use (18 atoms): 10 s on 4 vCPUs (AMD EPYC).", "The learned potential PET-OMat, screening and relaxations of candidate slabs, 3 runs (at most 128 atoms): from 2.0 min (1 face) to 8.6 min (13 faces) on 16 vCPUs, summing to 13 min.", "r²SCAN relaxation in a fixed cell, 6 runs (8 k-points, cell with vacuum): from 30 s (54 atoms, 7 steps) to 79 s (108 atoms, 9 steps) on 16 vCPUs (AMD EPYC), summing to 4.8 min.", "r²SCAN single point, 10 runs: from 10 s (72 atoms, 3 k-points, cell with vacuum) to 58 s (72 atoms, 12 k-points, cell with vacuum) on 16 vCPUs, summing to 4.4 min.", "r²SCAN single point, 2 runs (18 atoms): 8 s (64 k-points) and 11 s (72 k-points) on 4 vCPUs (AMD EPYC).", "r²SCAN single point with band energies, 3 runs (bands at 22 k-points, cell with vacuum): from 80 s (90 atoms, 12 k-points) to 91 s (108 atoms, 8 k-points) on 16 vCPUs (AMD EPYC), summing to 4.3 min.", "r²SCAN single point with band energies, 2 runs (18 atoms, 48 k-points, bands at 1 k-point): 9 s each on 4 vCPUs (Intel Xeon).", "HSE06 single point with band energies (18 atoms, 48 k-points, bands at 1 k-point): 11 s on 16 vCPUs (AMD EPYC).", "HSE06 single point, 3 runs (cell with vacuum): from 71 s (72 atoms, 3 k-points) to 95 s (72 atoms, 6 k-points) on 16 vCPUs (AMD EPYC), summing to 4.1 min.", "Together these used 8.3 vCPU-hours.", "These runs were for 3 cuts of its faces together."]}}